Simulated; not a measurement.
{"formula": "LaWMoSi2C", "space_group": "Pmmm", "property": "plasma frequency and Fermi velocity", "method": {"name": "r²SCAN", "program": "The DFT code and BoltzTraP2 26.3.1", "known_error": "In our tests on 28 metals, its plasma frequencies missed the measured ones by 13% in the median and were mostly too high, most of all in the magnets Fe and FeSn, at 1.7 and 2.6 times the measured."}, "notes": ["BoltzTraP2 interpolated the bands from 343 irreducible k-points. The sums over the Fermi surface are at 300 K, without spin–orbit coupling. The plasma frequency is Drude's, unscreened. All electrons are taken to have one mean free path λ, which isn't calculated. Correlations that make electrons heavier are left out."], "values": {"plasma_frequency_eV": 3.86, "rms_fermi_velocity_1e5_m_per_s": 4.93, "resistivity_times_mean_free_path_1e-16_ohm_m2": 16.9, "lowest_plasma_frequency_eV": 3.25, "highest_plasma_frequency_eV": 4.15, "resistivity_times_mean_free_path_along_best_axis_1e-16_ohm_m2": 15.1, "resistivity_times_mean_free_path_along_worst_axis_1e-16_ohm_m2": 21.6}, "structure": {"cell": {"a": 4.225, "b": 4.24, "c": 5.487}, "sites": [["La", "1a", 0, 0, 0], ["W", "1d", 0.5, 0, 0.5], ["Mo", "1g", 0, 0.5, 0.5], ["Si", "2t", 0.5, 0.5, 0.2244], ["C", "1c", 0, 0, 0.5]], "relaxed_in": "r²SCAN", "starting_structure": "a calculated one from the Open Quantum Materials Database"}, "ground_state": {"method": "r²SCAN", "program": "dft", "energy_above_hull_meV_per_atom": 8, "magnetic_order": "none"}, "notes_on_the_results": {"notes": ["The plasma frequency is 4.15 eV along b, 4.11 along a and 3.25 along c, with a root mean square of 3.86. On their own k-mesh, these sums have 0.38 states per eV and atom at the Fermi level.", "The resistivity times λ is 15.1 × 10⁻¹⁶ Ω m² along b, 15.3 along a and 21.6 along c, with a harmonic mean of 16.9."]}, "run_times": {"this_property": ["r²SCAN single point with band energies (6 atoms, 480 k-points, bands at 140 k-points): 14 s on 4 vCPUs (AMD EPYC).", "r²SCAN single point with band energies, 2 runs (6 atoms, 480 k-points): 7 s (bands at 320 k-points) and 8 s (bands at 343 k-points) on 16 vCPUs (AMD EPYC).", "BoltzTraP2, band interpolation and Boltzmann transport, 2 runs (6 atoms, 5 bands): 6 s (140 irreducible k-points) and 7 s (343 irreducible k-points) on 4 vCPUs (AMD EPYC).", "Together these used 5.8 vCPU-minutes."]}}